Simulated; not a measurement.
{"formula": "LaGe", "space_group": "Cmcm", "property": "Bader charges", "method": {"name": "r²SCAN, with Bader's analysis of the density", "program": "our DFT code", "known_error": "In our tests on over 100 crystals, our DFT code's and VASP's mean charges of an element differed by 0.01 e in the median, and by about 0.3 e at most, in perchlorates, where our DFT code's match a calculation with all the electrons."}, "notes": ["A Bader charge is not an oxidation state: in a salt it's usually smaller, and in an alloy it also counts how the atoms share the space.", "Our own script averages the atoms' charges, and gives any maximum of the density on a bond between two like atoms of a non-metal or metalloid to those atoms.", "Electrons between the atoms, as in an electride, count as an atom's unless the density has a maximum there.", "The remaining notes are on the crystal's structure and ground state.", "A crystal with this formula and space group has been made, but this one began from another, predicted structure, and needn't have the same arrangement of atoms."], "caution": "The crystal's structure or ground state is in some doubt; see the notes after the results.", "values": {"mean_charges_e": {"La": 1.24, "Ge": -1.24}, "mean_basin_volumes_Å3": {"La": 25.8, "Ge": 28.3}}, "structure": {"cell": {"a": 4.578, "b": 11.439, "c": 4.13}, "sites": [["La", "4c", 0, 0.1404, 0.25], ["Ge", "4c", 0, 0.4254, 0.25]], "relaxed_in": "r²SCAN", "starting_structure": "a calculated one from the Alexandria database"}, "ground_state": {"method": "r²SCAN", "program": "our DFT code", "energy_above_hull_meV_per_atom": 11, "magnetic_order": "antiferromagnetic"}, "notes_on_the_results": {"notes": ["The remaining notes are on the crystal's structure and ground state.", "The crystal lies 11 meV per atom above another structure of this formula, a measured one (COD 7222537) in space group Cmcm too but with its atoms arranged differently.", "Only some starts reach its moments, and DFT often gives such a metal moments that the real one lacks, so this one's may not be real."]}, "run_times": {"this_property": ["Our DFT code, r²SCAN single point with Bader charges (8 atoms, 972 k-points, spin-polarised): 2.0 min on 16 vCPUs (Intel Xeon)."]}}